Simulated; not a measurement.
{"formula": "C8H15N3O3S", "space_group": "P-1", "property": "relaxed structure and formation energy", "method": {"name": "r²SCAN+rVV10", "program": "dft", "known_error": "On molecular and organic crystals with hydrogen in our tests, none with a Hubbard U, it put 14 formation energies 0.1 eV per atom below their measured enthalpies, and made volumes 5% too small, on average. Its competing phases and elements may have used any of our builds. Put on one zero, their energies agreed within 0.13 meV per atom in nine of ten, but about one magnetic run in fifty ended in another state."}, "notes": ["The hull is built from a list of measured and predicted phases of these elements, in the same method. Most of those were relaxed by a learned potential and then loosely by DFT, which in a few left the potential's cell as it was.", "The formation energy leaves out zero-point energy, which matters with so much hydrogen, and in our tests those of compounds rich in N–H bonds lay 0.06 to 0.19 eV per atom below their measured enthalpies.", "The cohesive energy is relative to free atoms, and not to free molecules.", "An organic compound can lie far above the hull and still keep, since its bonds change only over high barriers.", "The groups are judged by their atoms' distances, and leave out bonds to metals.", "A label such as C1 counts that element's sites, in the structure's order.", "The formation energy is relative to graphite, H₂ molecules, O₂ molecules, N₂ molecules and orthorhombic S₈.", "Our list of phases has no other structure of this formula, so none was compared.", "In a crystal of molecules, the gap in r²SCAN+rVV10 was typically 35 to 45% narrower than by G₀W₀ in our tests."], "values": {"formation_energy_eV_per_atom": -0.218, "energy_above_hull_meV_per_atom": 269, "cohesive_energy_eV_per_atom": 4.31, "band_gap_eV": 3.24, "gap_is_direct": false, "least_direct_gap_eV": 3.26, "density_g_per_cm3": 1.46, "volume_Å3_per_atom": 8.87, "magnetic_order": "none", "covalent_groups_of_non_metals_per_formula_unit": {"C8H15N2S": 1, "NO3": 1}, "dimensions_of_bonding": 0, "is_polar": false, "nearest_neighbours_Å": {"H–N": 1.02, "C–H": 1.09, "O–N": 1.25, "C–N": 1.32, "C–C": 1.35, "C–S": 1.73}, "neighbours": {"C1": "2 C at 1.35 and 1.49 Å (127° apart) and 1 S at 1.75 Å", "C2, C5 and C6": "2 H at 1.10 Å (106 to 107° apart) and 2 C at 1.49 to 1.52 Å (C–C–C 110 to 116°)", "C3": "2 N at 1.32 and 1.34 Å (125° apart) and 1 S at 1.73 Å", "C4": "2 C at 1.35 and 1.48 Å and 1 N at 1.39 Å", "C7 and C8": "3 H at 1.09 Å and 1 C at 1.48 to 1.52 Å", "H1, H2, H3, H4, H7, H8, H10, H11, H12, H13, H14 and H15": "1 C at 1.09 to 1.10 Å", "H5": "1 N at 1.02 Å, facing 1 O at 2.10 Å (N–H···O 142°)", "H6 and H9": "1 N at 1.02 to 1.03 Å, facing 1 O at 1.84 Å (N–H···O 157 to 169°)", "O1, O2 and O3": "1 N at 1.25 to 1.26 Å", "N1": "1 H at 1.03 Å and 2 C at 1.34 and 1.39 Å (C–N–C 116°)", "N2": "2 H at 1.02 Å (118° apart) and 1 C at 1.32 Å", "N3": "3 O (2 at 1.25 and 1 at 1.26 Å)", "S": "2 C at 1.73 and 1.75 Å (91° apart)"}, "lowest_mixture_of_other_formulas": [{"formula": "(NH4)2S", "space_group": "Fm-3m", "share_of_atoms": 0.367, "formation_energy_eV_per_atom": -0.377, "structure_is_from": "OQMD"}, {"formula": "(NH4)2CO3·H2O", "space_group": "Pnma", "share_of_atoms": 0.283, "formation_energy_eV_per_atom": -0.855, "structure_is_from": "OQMD"}, {"formula": "C", "share_of_atoms": 0.25}, {"formula": "H2O", "space_group": "R-3", "share_of_atoms": 0.1, "formation_energy_eV_per_atom": -1.067, "structure_is_from": "the Materials Project"}], "energy_above_that_mixture_meV_per_atom": 269}, "structure": {"cell": {"a": 7.373, "b": 8.686, "c": 8.971, "alpha": 72.6, "beta": 85.48, "gamma": 76.1}, "sites": [["C", "2i", 0.0064, 0.0398, 0.2578], ["C", "2i", 0.0067, 0.821, 0.6734], ["C", "2i", 0.1096, 0.7967, 0.154], ["C", "2i", 0.1356, 0.0061, 0.7909], ["C", "2i", 0.1442, 0.3474, 0.4392], ["C", "2i", 0.1788, 0.2079, 0.363], ["C", "2i", 0.3207, 0.3844, 0.4835], ["C", "2i", 0.3384, 0.931, 0.7866], ["H", "2i", 0.09, 0.8431, 0.5653], ["H", "2i", 0.0612, 0.4588, 0.3587], ["H", "2i", 0.085, 0.7066, 0.7537], ["H", "2i", 0.0559, 0.3161, 0.5428], ["H", "2i", 0.1213, 0.6123, 0.0548], ["H", "2i", 0.1703, 0.1916, 0.8861], ["H", "2i", 0.2605, 0.2395, 0.255], ["H", "2i", 0.262, 0.0941, 0.4411], ["H", "2i", 0.336, 0.6224, 0.1165], ["H", "2i", 0.2875, 0.488, 0.5341], ["H", "2i", 0.3606, 0.8116, 0.7636], ["H", "2i", 0.4048, 0.9121, 0.8973], ["H", "2i", 0.409, 0.0119, 0.6955], ["H", "2i", 0.4108, 0.4169, 0.3819], ["H", "2i", 0.4019, 0.2781, 0.5703], ["O", "2i", 0.1579, 0.4316, 0.9367], ["O", "2i", 0.3943, 0.2479, 0.8899], ["O", "2i", 0.4214, 0.4996, 0.8571], ["N", "2i", 0.0752, 0.1414, 0.8492], ["N", "2i", 0.195, 0.6693, 0.104], ["N", "2i", 0.3249, 0.3939, 0.8944], ["S", "2i", 0.2209, 0.9102, 0.2302]], "relaxed_in": "r²SCAN+rVV10", "before_relaxation": {"source": "a measured one from the Crystallography Open Database", "space_group": "P-1", "cell": {"a": 7.486, "b": 8.918, "c": 9.24, "alpha": 76.26, "beta": 87.15, "gamma": 75.08}, "sites": [["C", "2i", 0.0041, 0.0388, 0.2564], ["C", "2i", 0.0073, 0.8231, 0.6725], ["C", "2i", 0.1065, 0.7972, 0.1535], ["C", "2i", 0.1368, 0.0047, 0.7918], ["C", "2i", 0.1509, 0.3412, 0.4381], ["C", "2i", 0.1783, 0.2043, 0.36], ["C", "2i", 0.3315, 0.3729, 0.4772], ["C", "2i", 0.3394, 0.9297, 0.7874], ["H", "2i", 0.0738, 0.8408, 0.5798], ["H", "2i", 0.0769, 0.4375, 0.374], ["H", "2i", 0.0793, 0.7266, 0.7377], ["H", "2i", 0.0824, 0.3172, 0.5288], ["H", "2i", 0.123, 0.615, 0.071], ["H", "2i", 0.162, 0.184, 0.884], ["H", "2i", 0.2432, 0.2288, 0.2674], ["H", "2i", 0.2535, 0.1076, 0.4227], ["H", "2i", 0.303, 0.633, 0.113], ["H", "2i", 0.3046, 0.46, 0.5258], ["H", "2i", 0.3588, 0.8384, 0.7452], ["H", "2i", 0.3899, 0.8969, 0.8868], ["H", "2i", 0.3995, 0.0056, 0.7275], ["H", "2i", 0.3989, 0.3995, 0.3878], ["H", "2i", 0.4044, 0.2791, 0.5427], ["O", "2i", 0.1579, 0.434, 0.9304], ["O", "2i", 0.3933, 0.2491, 0.8889], ["O", "2i", 0.4191, 0.495, 0.8583], ["N", "2i", 0.0763, 0.141, 0.8499], ["N", "2i", 0.1918, 0.6695, 0.1041], ["N", "2i", 0.3239, 0.3938, 0.8923], ["S", "2i", 0.2175, 0.909, 0.2292]]}}, "measured": ["Measured at 90 K: a = 7.486 Å, b = 8.918 Å, c = 9.240 Å, α = 76.26°, β = 87.15° and γ = 75.08° (Zarychta et al., Acta Crystallographica E, 2003; COD 2201797). The relaxed volume is 8.1% smaller. In the measured cell, the relaxed fractional coordinates put every atom but H within 0.14 Å of its measured place, and every H within 0.30 Å. A measured place of H is often rough, above all where it was found with X-rays, which hardly see H and put it too near the atom that it is bonded to."], "notes_on_the_results": {"notes": ["DFT reaches this structure both by itself and after a learned potential has taken the relaxation's first steps. No distortion of lower symmetry was looked for, except any that an order of spins or orbitals brings, so the crystal may be unstable against one.", "Its volume ends 8% smaller than in the measured structure from which it began. The calculation leaves out thermal and zero-point expansion.", "The strongest bonds, judged by their lengths, form separate C₈H₁₅N₂S and NO₃ groups, and the shortest contact between those is H–O at 1.84 Å. Between atoms other than H it is O–O at 2.68 Å.", "No moments survive from a start with parallel spins.", "The band gap is indirect, from the zone-boundary point k = (0.5, 0, 0.5) to the zone-boundary point k = (0.5, 0, 0). The least direct gap lies at a point near k = (0.5, 0, 0.25). Here k is in the reciprocal axes of the conventional cell."]}, "run_times": {"relaxation_and_ground_state": ["The learned potential PET-MAD, first guess at the structure, which DFT may not use (60 atoms): 32 s on 4 vCPUs (Intel Xeon).", "r²SCAN+rVV10 single point, 2 runs (60 atoms, 18 k-points, spin-polarised): 12 to 13 s each on 16 vCPUs.", "r²SCAN+rVV10 relaxation, 5 runs (60 atoms): from 10 s (12 k-points, 6 steps) to 30 s (18 k-points, 15 steps) on 16 vCPUs (AMD EPYC), summing to 1.7 min.", "r²SCAN+rVV10 single point with band energies, 2 runs (60 atoms, 18 k-points): 13 s (bands at 45 k-points) and 16 s (bands at 108 k-points) on 16 vCPUs (AMD EPYC).", "Together these used 43 vCPU-minutes."]}}